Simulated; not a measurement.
{"formula": "Li3Y3HfS8", "space_group": "R-3m", "property": "relaxed structure and formation energy", "method": {"name": "r²SCAN", "program": "dft", "known_error": "On compounds other than oxides and halides in our tests, it missed measured formation enthalpies by 0.06 eV per atom and volumes by 1.6% on average. Its competing phases and elements may have used any of our builds. Put on one zero, their energies agreed within 0.13 meV per atom in nine of ten, but about one magnetic run in fifty ended in another state."}, "notes": ["A learned potential took the relaxation's first steps, and DFT finished it. No distortion of lower symmetry was looked for, except any that an order of spins or orbitals brings, so the crystal may be unstable against one.", "The values with spin–orbit coupling rest on a further run, with no atom moved. All the others leave it out.", "The hull is built from a list of measured and predicted phases of these elements, in the same method. Most of those were relaxed by a learned potential and then loosely by DFT, which in a few left the potential's cell as it was.", "In our tests the cohesive energies of 22 transition metals missed by 0.4 eV per atom on average, and a compound carries its elements' errors in proportion.", "A label such as S1 counts that element's sites, in the structure's order.", "Our list of phases has no other structure of this formula, so none was compared.", "The gap in r²SCAN is typically 20 to 30% too narrow, by our tests."], "values": {"formation_energy_eV_per_atom": -2.064, "energy_above_hull_meV_per_atom": 0, "cohesive_energy_eV_per_atom": 5.2, "band_gap_eV": 2.07, "gap_is_direct": false, "least_direct_gap_eV": 2.09, "density_g_per_cm3": 3.75, "volume_Å3_per_atom": 21.32, "magnetic_order": "none", "formation_energy_with_spin_orbit_eV_per_atom": -2.064, "band_gap_with_spin_orbit_eV": 2.06, "least_direct_gap_with_spin_orbit_eV": 2.06, "dimensions_of_bonding": 3, "is_polar": false, "nearest_neighbours_Å": {"Hf–S": 2.57, "Li–S": 2.7, "Y–S": 2.71}, "neighbours": {"Li": "6 S (4 at 2.70 and 2 at 2.71 Å) [LiS₆ octahedron, angles 85 to 95°]", "Y": "6 S (2 at 2.71 and 4 at 2.74 Å) [YS₆ octahedron, angles 83 to 97°]", "Hf": "6 S at 2.57 Å [HfS₆ octahedron]", "S1": "3 Li at 2.71 Å and 3 Y at 2.71 Å", "S2": "1 Hf at 2.57 Å, 2 Li at 2.70 Å and 2 Y at 2.74 Å"}, "shortest_distances_of_other_pairs_Å": {"Li–Y": 3.8, "Li–Hf": 3.8, "Li–Li": 3.87, "Y–Y": 3.87, "Y–Hf": 3.87}, "lowest_mixture_of_other_formulas": [{"formula": "Li2HfS3", "space_group": "C2/m", "share_of_atoms": 0.4, "formation_energy_eV_per_atom": -1.739, "structure_is_from": "Alexandria"}, {"formula": "Y2S3", "space_group": "Ia-3", "share_of_atoms": 0.333, "formation_energy_eV_per_atom": -2.408, "structure_is_by_analogy": true}, {"formula": "LiYS2", "space_group": "R-3m", "share_of_atoms": 0.267, "formation_energy_eV_per_atom": -2.123, "structure_is_from": "the Materials Project"}], "energy_above_that_mixture_meV_per_atom": 0}, "structure": {"cell": {"a": 7.749, "c": 18.444}, "sites": [["Li", "9d", 0.5, 0, 0.5], ["Y", "9e", 0.5, 0, 0], ["Hf", "3a", 0, 0, 0], ["S", "6c", 0, 0, 0.25], ["S", "18h", 0.1566, 0.8434, 0.0798]], "relaxed_in": "r²SCAN", "before_relaxation": {"source": "a calculated one from the Alexandria database", "space_group": "R-3m", "cell": {"a": 7.762, "c": 18.498}, "sites": [["Li", "9d", 0.5, 0, 0.5], ["Y", "9e", 0.5, 0, 0], ["Hf", "3a", 0, 0, 0], ["S", "6c", 0, 0, 0.2496], ["S", "18h", 0.1565, 0.8435, 0.08]]}}, "notes_on_the_results": {"notes": ["Through its 6 S, Li shares edges with 4 Li, 4 Y and 2 Hf, and corners with 6 Y. Through its 6 S, Y shares edges with 4 Li, 4 Y and 2 Hf, and corners with 6 Li. Through its 6 S, Hf shares edges with 6 Li and 6 Y.", "The formation energy is relative to bcc Li, hcp Y (ferromagnetic in r²SCAN, unlike the real metal; the moments lower that metal by about 40 meV per Y atom), hcp Hf and orthorhombic S₈.", "The Y₂S₃ in the mixture lies 9 meV per atom below a measured form, which is in space group P2_1/m (COD 4030479).", "No moments survive from a start with parallel spins.", "The band gap is indirect, from a point near k = (0.11, 0.11, 0) to Γ. At their nearest, the two edges' k-points lie 0.18 Å⁻¹ apart. The least direct gap lies at Γ. Here k is in the reciprocal axes of the conventional cell."]}, "run_times": {"relaxation_and_ground_state": ["The learned potential PET-MAD, first guess at the structure, which DFT may not use (15 atoms): 8 s on 4 vCPUs (Intel Xeon).", "r²SCAN single point, 3 runs (15 atoms): from 10 s (5×5×5 k-mesh) to 15 s (3×3×3 k-mesh, spin-polarised) on 4 vCPUs (Intel Xeon), summing to 35 s.", "r²SCAN relaxation (15 atoms, 3×3×3 k-mesh, 5 steps): 9 s on 4 vCPUs (AMD EPYC).", "r²SCAN single point with band energies (15 atoms, 3×3×3 k-mesh, bands at 49 k-points): 9 s on 16 vCPUs (Intel Xeon).", "r²SCAN single point with band energies (15 atoms, 3×3×3 k-mesh, bands at 15 k-points): 17 s on 4 vCPUs (Intel Xeon).", "r²SCAN+SOC single point with band energies (15 atoms, 3×3×3 k-mesh, bands at 11 k-points): 5 s on 16 vCPUs (AMD EPYC).", "Together these used 8.3 vCPU-minutes."]}}